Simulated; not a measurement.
{"formula": "SrFeBP2O8(OH)2", "space_group": "C2/c", "property": "magnetic ordering temperature, exchange couplings and magnons", "method": {"name": "r²SCAN+U (U = 2.5 eV on Fe) fit to collinear orders' energies, with a classical Monte Carlo", "program": "The DFT code and UppASD 6.0.2", "known_error": "On oxides and fluorides with a U it was mostly too low, and came within a quarter of the measured ordering temperature for 7 of 9 in our first test but only 1 of 11 in a second, where it gave 0.1 to 2 times the measured one, and it was far too high for a ferromagnetic iodide."}, "notes": ["These values belong to the calculated collinear order, which may well not be the real one, and another order would have others.", "The couplings are from the energies of collinear orders, with the relaxed crystal held. 16 runs were made, in cells of up to 68 atoms. The k-meshes have 16 to 36 points.", "The magnons are from linear spin-wave theory without anisotropy.", "The Curie–Weiss temperature is much rougher than an ordering temperature, and can have the wrong sign where couplings compete.", "A coupling's neighbours are the number of such pairs that an atom of its first site has, on average.", "With the same couplings, quantum spins S would have mean-field and Curie–Weiss temperatures (S + 1)/S times as large as these classical ones.", "With a U the couplings and magnons may still be too strong. Classical spins order too low, which can hide that in the temperature.", "The remaining notes are on the crystal's structure and ground state.", "In our tests on oxides, the gap in r²SCAN with a U missed measured ones by 0.5 eV on average, and was about as often too wide as too narrow.", "r²SCAN+U can choose the wrong magnetic order, or give one to a crystal that really has none."], "caution": "Some of these results are doubtful; see the notes after them.", "values": {"neel_temperature_K": 33, "mean_field_temperature_K": 64, "curie_weiss_temperature_K": -64, "model_keeps_the_order": true, "magnon_bandwidth_meV": 6.6, "fastest_magnon_speed_km_per_s": 4.6, "slowest_magnon_speed_km_per_s": 0.4, "mean_spins_with_what_they_induce_μB": {"Fe": 5.0}, "chief_couplings": [{"pair": "Fe–Fe", "distance_Å": 5.17, "neighbours": 2, "spins": "opposed", "J_meV": -0.06}, {"pair": "Fe–Fe", "distance_Å": 6.26, "neighbours": 4, "spins": "opposed", "J_meV": -4.1}, {"pair": "Fe–Fe", "distance_Å": 9.34, "neighbours": 2, "spins": "parallel", "J_meV": -0.02}]}, "structure": {"cell": {"a": 10.43, "b": 8.331, "c": 9.336, "beta": 117.18}, "sites": [["Sr", "4e", 0, 0.1505, 0.25], ["Fe", "4c", 0.25, 0.25, 0], ["H", "8f", 0.0208, 0.305, 0.5911], ["B", "4e", 0, 0.5363, 0.25], ["P", "8f", 0.2187, 0.0641, 0.6787], ["O", "8f", 0.0552, 0.3648, 0.8953], ["O", "8f", 0.1136, 0.4246, 0.2582], ["O", "8f", 0.1431, 0.1911, 0.5538], ["O", "8f", 0.1744, 0.1093, 0.1164], ["O", "8f", 0.1848, 0.083, 0.8221]], "relaxed_in": "r²SCAN+U (U = 2.5 eV on Fe)", "starting_structure": "a calculated one from the Materials Project"}, "ground_state": {"method": "r²SCAN+U", "program": "dft", "energy_above_hull_meV_per_atom": 0, "magnetic_order": "antiferromagnetic"}, "notes_on_the_results": {"notes": ["They are fitted to E = −Σ J e·e over pairs of unit vectors, so a positive J favours parallel spins. There are 7 couplings, out to 9.3 Å, which take in those of longer bonds. Of the couplings, 4 are too small to tell from none, and taken as none. The fit misses the energies by 0.02 meV per spin, where those energies span 17 meV per spin.", "All of one atom's couplings add up to: Fe +16.5 meV. In such a sum each counts as positive where it favours this order. In the model, parallel spins lie 17 meV per spin above this order, with the structure held.", "In the model this order is stable against every small turn, so no spiral, canting or other order lies lower.", "In one direction its order has next to no stiffness, since its layers or chains are hardly coupled or since couplings cancel, and a lone layer or chain of such spins never quite orders. So the Monte Carlo's figure is only an estimate: the temperature at which the order spreads across the finite sample that was simulated, or across one of its layers. Whether and where the real crystal orders would depend on its anisotropy and on quantum fluctuations, which are left out.", "The remaining notes are on the crystal's structure and ground state.", "The crystal's relaxation began in space group P-1 with 34 atoms in the primitive cell, and ended within 0.03 Å of the higher symmetry of space group C2/c."]}, "run_times": {"this_property": ["r²SCAN+U single point, 16 runs (spin-polarised): from 13 s (34 atoms, 36 k-points) to 41 s (68 atoms, 18 k-points) on 16 vCPUs (AMD EPYC), summing to 7.5 min.", "UppASD, classical Heisenberg Monte Carlo temperature scan with the model's ground state and spin waves (2 spins and 8 couplings per cell, supercells of some thousands of spins): 39 s on 16 vCPUs (AMD EPYC).", "Together these used 2.2 vCPU-hours."]}}